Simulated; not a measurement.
{"formula": "InBi", "space_group": "F-43m", "property": "orbital make-up of the electronic states", "method": {"name": "r²SCAN+rVV10, with Löwdin's projections of the states", "program": "our DFT code", "known_error": "In our tests on 61 crystals, our DFT code and VASP agreed within 0.05 eV on a centre and 1 point on a share nine times in ten, but another choice of orbitals often changes a share by 10 to 60% of itself, and typically moves a centre by 0.1 eV, or by 0.3 for an early metal's d and 0.7 for a metal's p."}, "notes": ["Our DFT code projects the states on free atoms' orbitals, made orthogonal by Löwdin's method, and our own script averages over energy, so counts and shares are approximate.", "A shell's centre is the mean energy of the middle 80% of its filled states, over all its element's atoms, and its marks are the means around their 10% and 90% points. Its count includes its share of the bonds, so a formally empty shell has one too.", "Energies are from the Fermi level, and states are counted down to −17 eV. A shell may have gaps between its marks, so its centre is a mean and needn't be a level. Weight in a distant band can pull a mark far out, and the centre too.", "Densities of states are of both spins, and are converged to about 5%, except beside narrow peaks and in dips. Those at the Fermi level are averaged over about 0.1 eV, so beside a steep edge they take in its tail.", "The rest of the states lies in shells that aren't named, such as most elements' outer s, or in no orbital, as between the atoms.", "These states are calculated without spin–orbit coupling, which would split Bi 6p and In 5p."], "caution": "The crystal's structure or ground state is in some doubt; see the notes after the results.", "values": {"filled_shells": {"In 5s": {"electrons_per_atom": 1.2, "centre_eV": -5.61, "lower_mark_eV": -9.7, "upper_mark_eV": -3.5}, "In 5p": {"electrons_per_atom": 1.8, "centre_eV": null, "lower_mark_eV": null, "upper_mark_eV": -1.1}, "Bi 6s": {"electrons_per_atom": 1.6, "centre_eV": -11.01, "lower_mark_eV": -11.8, "upper_mark_eV": -8.3}, "Bi 6p": {"electrons_per_atom": 3.4, "centre_eV": -2.54, "lower_mark_eV": -5.6, "upper_mark_eV": -0.9}}, "states_at_the_fermi_level_per_eV_per_atom": 0.022, "mean_states_per_eV_per_atom_in_ranges_from_the_fermi_level": {"−1.5 to 0 eV": 0.45, "−0.3 to 0 eV": 0.082, "0 to 0.3 eV": 0.018, "0 to 1.5 eV": 0.21}, "shares_at_the_fermi_level_percent": {"Bi 6p": 80, "In 5p": 16, "In 5s": 2, "Bi 6s": 1, "the rest": 2}, "states_at_the_fermi_level_per_eV_per_atom_of_its_element": {"In 5s": 0.001, "In 5p": 0.007, "Bi 6s": 0.0, "Bi 6p": 0.036}}, "structure": {"cell": {"a": 6.714}, "sites": [["In", "4a", 0, 0, 0], ["Bi", "4c", 0.25, 0.25, 0.25]], "relaxed_in": "r²SCAN+rVV10", "starting_structure": "a calculated one from the Alexandria database"}, "ground_state": {"method": "r²SCAN+rVV10", "program": "our DFT code", "energy_above_hull_meV_per_atom": 0, "magnetic_order": "none"}, "notes_on_the_results": {"notes": ["Part of In 5p lies far down, among the s bands, which pull its lower mark down to −11.0 eV, and can pull its centre too, which comes out at −3.36 eV, so neither is given as a value.", "Within 1.5 eV of the Fermi level the density of states, per eV and atom and averaged over about 0.1 eV, is highest (0.86) at the lower end of that range. Within 1.5 eV of the Fermi level it is lowest (0.010) at +0.05 eV.", "The remaining notes are on the crystal's structure and ground state.", "The ground state's bands, in r²SCAN+rVV10, touch or overlap only slightly, and that functional can close a real gap.", "Spin–orbit coupling takes the ground state's density of states at the Fermi level from 0.02 to 0.08 per eV per atom."]}, "run_times": {"this_property": ["Our DFT code, r²SCAN+rVV10 single point with density of states (2 atoms, 9×9×9 k-mesh, 17×17×17 k-mesh for the density of states): 11 s on 4 vCPUs (AMD EPYC)."]}}